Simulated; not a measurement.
{"formula": "Ba2LaAu", "space_group": "P4mm", "property": "plasma frequency and Fermi velocity", "method": {"name": "r²SCAN", "program": "The DFT code and BoltzTraP2 26.3.1", "known_error": "In our tests on 28 metals, its plasma frequencies missed the measured ones by 13% in the median and were mostly too high, most of all in the magnets Fe and FeSn, at 1.7 and 2.6 times the measured."}, "notes": ["BoltzTraP2 interpolated the bands from 288 irreducible k-points. The sums over the Fermi surface are at 300 K, without spin–orbit coupling. The plasma frequency is Drude's, unscreened. All electrons are taken to have one mean free path λ, which isn't calculated. Correlations that make electrons heavier are left out.", "These are the figures of the magnetic order that is given, and can change much with that order.", "The remaining notes are on the crystal's structure and ground state.", "r²SCAN can give a metal moments that are too large, or that the real one lacks, and can choose the wrong order."], "caution": "The crystal's structure or ground state is in some doubt; see the notes after the results.", "values": {"plasma_frequency_eV": 2.18, "rms_fermi_velocity_1e5_m_per_s": 3.17, "resistivity_times_mean_free_path_1e-16_ohm_m2": 36.4, "lowest_plasma_frequency_eV": 1.37, "highest_plasma_frequency_eV": 2.49, "resistivity_times_mean_free_path_along_best_axis_1e-16_ohm_m2": 28.6, "resistivity_times_mean_free_path_along_worst_axis_1e-16_ohm_m2": 80.0, "spin_polarisation_of_current_percent": -19}, "structure": {"cell": {"a": 3.984, "c": 10.864}, "sites": [["Ba", "1a", 0, 0, 0], ["Ba", "1b", 0.5, 0.5, 0.358], ["La", "1a", 0, 0, 0.6721], ["Au", "1b", 0.5, 0.5, 0.7963]], "relaxed_in": "r²SCAN", "starting_structure": "a calculated one from the Alexandria database"}, "ground_state": {"method": "r²SCAN", "program": "dft", "energy_above_hull_meV_per_atom": 74, "magnetic_order": "ferromagnetic", "kind_of_order_is_decided_in_this_method": false}, "notes_on_the_results": {"notes": ["The plasma frequency is 2.49 eV in the ab plane and 1.37 along c, with a root mean square of 2.18.", "The resistivity times λ is 28.6 × 10⁻¹⁶ Ω m² in the ab plane and 80.0 along c, with a harmonic mean of 36.4.", "The mean plasma frequency is 1.38 eV for the majority spin and 1.68 eV for the minority spin, which add in squares. In these sums the two spins have 0.39 and 0.38 states per eV and atom, with root-mean-square velocities of 2.83 and 3.49 × 10⁵ m/s. With one relaxation time, the current's spin polarisation is 19%, in favour of the minority spin.", "The remaining notes are on the crystal's structure and ground state.", "The magnetic order is undecided, since no order with opposed spins was tried."]}, "run_times": {"this_property": ["r²SCAN single point with band energies, 5 runs (4 atoms, 1,200 k-points, spin-polarised): from 64 s (bands at 126 k-points) to 78 s (bands at 320 k-points) on 16 vCPUs (Intel Xeon), summing to 5.8 min.", "BoltzTraP2, band interpolation and Boltzmann transport, 3 runs (4 atoms, 9 bands): from 2 s (50 irreducible k-points) to 3 s (288 irreducible k-points) on 4 vCPUs (AMD EPYC), summing to 7 s.", "Together these used 93 vCPU-minutes."]}}